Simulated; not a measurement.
{"formula": "BaMn2TiSi2O10", "space_group": "P2_1/m", "property": "magnetic ground state among collinear orders", "method": {"name": "r²SCAN+U (U = 1.7 eV on Mn and 1.4 eV on Ti)", "program": "dft", "known_error": "On oxides and halides with a U in our tests, it told rightly whether a magnet has a net moment or is an antiferromagnet in 158 of 184, missed measured ordered moments by 0.3 μB on average, and gave an order to 10 of 11 that really have none. Its competing phases and elements may have used any of our builds. Put on one zero, their energies agreed within 0.13 meV per atom in nine of ten, but about one magnetic run in fifty ended in another state."}, "notes": ["The moments are spins alone, and a site's is that within a sphere whose radius is about 0.4 of its atom's shortest bond.", "A label such as Mn1 counts that element's sites, in the structure's order.", "In our tests on oxides, the gap in r²SCAN with a U missed measured ones by 0.5 eV on average, and was about as often too wide as too narrow."], "caution": "Some of these results are doubtful; see the notes after them.", "values": {"magnetic_order": "ferromagnetic", "kind_of_order_is_decided_in_this_method": false, "net_moment_μB_per_formula_unit": 8.0, "magnetisation_T": 0.46, "site_moments_μB": {"Mn1": 3.82, "Mn2": 3.33, "O1": -0.21, "O4": -0.18, "O6": 0.06}, "list_of_orders": [{"order": "parallel spins", "energy_meV_per_magnetic_atom": 0}, {"order": "spins opposed in none of the Mn1–Mn2 pairs at 3.14 Å, none at 3.18 Å and all of the Mn1–Mn1 pairs at 11.18 Å", "energy_meV_per_magnetic_atom": 0.0}, {"order": "spins opposed in 1/4 of the Mn1–Mn2 pairs at 3.14 Å, 1/4 at 3.18 Å and all of the Mn1–Mn1 pairs at 11.18 Å", "energy_meV_per_magnetic_atom": 29}, {"order": "spins opposed in all of the Mn1–Mn2 pairs at 3.14 Å, none at 3.18 Å and all of the Mn1–Mn1 pairs at 11.18 Å", "energy_meV_per_magnetic_atom": 63}]}, "structure": {"cell": {"a": 5.32, "b": 6.832, "c": 11.182, "beta": 94.9}, "sites": [["Ba", "2e", 0.2679, 0.25, 0.4333], ["Mn", "2a", 0, 0, 0], ["Mn", "2e", 0.4956, 0.25, 1.0004], ["Ti", "2e", 0.7765, 0.25, 0.6672], ["Si", "4f", 0.2932, 0.5194, 0.7541], ["O", "2e", 0.1872, 0.25, 0.0692], ["O", "2e", 0.6832, 0.25, 0.2644], ["O", "2e", 0.7973, 0.25, 0.5156], ["O", "2e", 0.8044, 0.25, 0.9321], ["O", "4f", 0.0087, 0.0424, 0.7125], ["O", "4f", 0.3511, 0.0136, 0.899], ["O", "4f", 0.5009, 0.5632, 0.3298]], "relaxed_in": "r²SCAN+U (U = 1.7 eV on Mn and 1.4 eV on Ti)", "starting_structure": "a calculated one from the Alexandria database"}, "ground_state": {"method": "r²SCAN+U", "program": "dft", "energy_above_hull_meV_per_atom": 87}, "notes_on_the_results": {"notes": ["By their coarse meshes of k-points, the list's energies can be several meV off.", "The magnetic order is undecided, since the lowest states are too close to rank with confidence. One of them has opposed spins and no net moment, and the values are for another.", "This is the lowest state found from 16 collinear starts. The list's distances and energies, per Mn, are from rougher runs with fewer k-points, on the structure relaxed from parallel spins. With the full k-points, and relaxed only where that promised a gain, the best other state lies within 0.1 meV per Mn of it. The list leaves out further states, from +52 up.", "The electrons with a U may settle in several states, and this is the lowest that a search found in this cell."]}}